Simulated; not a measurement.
{"material": "amorphous Zr₀.₉Si₀.₁O₂ on Ga₂AsP", "family": "amorphous insulators on silicon, germanium and other cubic channels", "design": {"channel": "Ga2AsP", "host": "Zr", "guest": "Si", "share": 0.1, "nitrogen": 0}, "what": "one periodic stack of amorphous Zr₀.₉Si₀.₁O₂ and Ga₂AsP(001), with two interfaces", "formula": "Ga48Zr36As20O92P20Si4", "method": "A stack is periodic, with two abrupt interfaces on Ga₂AsP(001), and has no native oxide, interlayer, hydrogen or fixed charge. Both of the channel's faces end in Ga. The insulator has just enough extra anions to take the electrons of the faces' cut bonds. The channel is an unstrained, ordered cell of eight atoms, and not a random alloy. The insulator was melted and quenched between the faces by the learned potential PET-MAD, with every mass set to 25 u, under restraints that keep the channel whole, its back bonds free of anions, the anions apart and the film unpolarised. Then r²SCAN relaxed it for up to about eight steps at one k-point, with the channel's inner planes held, and lined up the two sides by the potentials at their atoms. The insulator's edges are medians over 6 cells of the glass alone, which PET-MAD quenched and r²SCAN relaxed. They are from PBE0 with 1/ε∞ of exact exchange, in one snapshot of PET-MAD's zero-point and 300 K vibrations. The channel's edges are HSE06's at r²SCAN's lattice, with the valence edge raised as spin–orbit coupling raises r²SCAN's. The code is our DFT code, but for the channel's lattice and spin–orbit shift and the glass's ε∞, which are VASP's.", "check_against_measurements": {"summary": "This method failed its check, against internal photoemission from one group on 12 channels and photoemission from seven groups on silicon. Between channels, a change in the insulator's conduction edge over the channel's valence edge was 0.68 eV off (root mean square), where 0.5 was allowed and predicting no change gives 0.70. A change of insulator was 0.69 eV off for electrons, against 0.64, and 0.87 for holes, against 0.92. Without silica, both were about twice as far off as predicting no change. Against internal photoemission, the conduction edges of insulators other than silica lay 0.5 eV too low on silicon, on average, and 0.5 eV too high on germanium. Barriers for holes were 0.7 eV too high on average, and Al₂O₃'s and HfO₂'s on silicon 0.9 to 2.3 eV too high. Nine of the alloy channels weren't compared, SiGe among them. The channel's gap, which the barrier for electrons subtracts, is unchecked, as are the density, the permittivity and the bonds.", "properties": {}}, "caveats": ["The potential feels no long-range field, and it sets where the ions near the interface end up, and so the interface's dipole. Melting eight pairs again in r²SCAN moved their mean barriers by up to 0.7 eV, and the standard errors leave that out.", "A stack has a gap if r²SCAN gives it over 0.3 eV at its one k-point. The others are averaged in, and the mean is unsound if they are the majority.", "By our own rule, a cell is partly crystallised if its cations' strongest Bragg peak is over half a perfect crystal's. Glassy ones have 0.15 to 0.4 of it, and some lie between.", "The hybrid's gaps of these glasses can miss those of real films by about 2 eV either way. Silica's is 9.9 eV against a measured 8.9 (Afanas'ev and Stesmans, 2000)."], "this_stack": {"electron_barrier_ev": 1.326, "hole_barrier_ev": 2.559, "r2scan_gap_at_one_k_point_ev": 2.055}, "mean_of_all_stacks": {"electron_barrier_ev": 1.263, "hole_barrier_ev": 2.621, "percent_with_a_gap": 100.0}, "partly_crystallised": false, "strongest_bragg_peak_of_the_cations": 0.242, "mean_atom_of_the_channel_faces": {"bonds_to_insulator_anions": 1.938, "bonds_to_insulator_cations": 0.0, "bonds_along_the_face": 0.0, "share_with_under_four_bonds": 0.062}, "largest_force_left_ev_angstrom": 0.15, "quench_ps": 13.8, "structure_from_learned_potential": {"lattice_angstrom": [[11.115, 0.0, 0.0], [0.0, 11.115, 0.0], [0.0, 0.0, 31.043]], "sites_fractional": [["Ga", 0.9751, 0.9709, 0.4366], ["Ga", 0.267, 0.2777, 0.4474], ["Ga", 0.015, 0.5072, 0.4476], ["Ga", 0.2311, 0.7256, 0.4452], ["Ga", 0.5187, 0.0057, 0.4443], ["Ga", 0.7217, 0.2384, 0.4458], ["Ga", 0.471, 0.4783, 0.4544], ["Ga", 0.7747, 0.7782, 0.4478], ["P", 0.1292, 0.3797, 0.4023], ["As", 0.3794, 0.131, 0.4038], ["P", 0.1314, 0.8727, 0.4023], ["As", 0.3817, 0.6236, 0.4041], ["P", 0.614, 0.3788, 0.4054], ["As", 0.8764, 0.1365, 0.4032], ["P", 0.6341, 0.8769, 0.4015], ["As", 0.8757, 0.6248, 0.4045], ["Ga", 0.01, 0.2556, 0.3578], ["Ga", 0.2511, 0.0054, 0.3588], ["Ga", 0.0032, 0.7461, 0.3578], ["Ga", 0.2487, 0.5031, 0.3578], ["Ga", 0.5039, 0.2509, 0.3576], ["Ga", 0.7485, 0.0044, 0.3573], ["Ga", 0.509, 0.7527, 0.3586], ["Ga", 0.7444, 0.5013, 0.36], ["P", 0.125, 0.125, 0.3133], ["As", 0.375, 0.375, 0.3133], ["P", 0.125, 0.625, 0.3133], ["As", 0.375, 0.875, 0.3133], ["P", 0.625, 0.125, 0.3133], ["As", 0.875, 0.375, 0.3133], ["P", 0.625, 0.625, 0.3133], ["As", 0.875, 0.875, 0.3133], ["Ga", 0.0044, 0.0, 0.2685], ["Ga", 0.2456, 0.25, 0.2685], ["Ga", 0.0044, 0.5, 0.2685], ["Ga", 0.2456, 0.75, 0.2685], ["Ga", 0.5044, 0.0, 0.2685], ["Ga", 0.7456, 0.25, 0.2685], ["Ga", 0.5044, 0.5, 0.2685], ["Ga", 0.7456, 0.75, 0.2685], ["P", 0.125, 0.375, 0.2238], ["As", 0.375, 0.125, 0.2238], ["P", 0.125, 0.875, 0.2238], ["As", 0.375, 0.625, 0.2238], ["P", 0.625, 0.375, 0.2238], ["As", 0.875, 0.125, 0.2238], ["P", 0.625, 0.875, 0.2238], ["As", 0.875, 0.625, 0.2238], ["Ga", 0.0044, 0.25, 0.179], ["Ga", 0.2456, 0.0, 0.179], ["Ga", 0.0044, 0.75, 0.179], ["Ga", 0.2456, 0.5, 0.179], ["Ga", 0.5044, 0.25, 0.179], ["Ga", 0.7456, 0.0, 0.179], ["Ga", 0.5044, 0.75, 0.179], ["Ga", 0.7456, 0.5, 0.179], ["P", 0.125, 0.125, 0.1343], ["As", 0.375, 0.375, 0.1343], ["P", 0.125, 0.625, 0.1343], ["As", 0.375, 0.875, 0.1343], ["P", 0.625, 0.125, 0.1343], ["As", 0.875, 0.375, 0.1343], ["P", 0.625, 0.625, 0.1343], ["As", 0.875, 0.875, 0.1343], ["Ga", 0.0046, 0.0001, 0.0896], ["Ga", 0.2508, 0.2455, 0.0909], ["Ga", 0.9985, 0.5034, 0.0875], ["Ga", 0.241, 0.7471, 0.0874], ["Ga", 0.5085, 0.9963, 0.0899], ["Ga", 0.7533, 0.249, 0.0883], ["Ga", 0.5028, 0.5015, 0.0901], ["Ga", 0.7427, 0.7508, 0.0882], ["P", 0.1209, 0.3634, 0.0497], ["As", 0.3916, 0.1293, 0.0464], ["P", 0.1171, 0.8777, 0.0412], ["As", 0.3659, 0.6136, 0.0438], ["P", 0.6338, 0.3858, 0.0468], ["As", 0.8774, 0.1158, 0.042], ["P", 0.6174, 0.8693, 0.0422], ["As", 0.8665, 0.6371, 0.0377], ["Ga", 0.0363, 0.2214, 0.002], ["Ga", 0.2688, 0.9908, 0.0061], ["Ga", 0.952, 0.8035, 0.9941], ["Ga", 0.2492, 0.4612, 0.0029], ["Ga", 0.5419, 0.2429, 0.0029], ["Ga", 0.7365, 0.9971, 0.9971], ["Ga", 0.4804, 0.7488, 0.9989], ["Ga", 0.7004, 0.5416, 0.9969], ["Zr", 0.8971, 0.764, 0.5985], ["O", 0.9928, 0.6596, 0.5601], ["Zr", 0.1192, 0.6301, 0.9143], ["O", 0.171, 0.5601, 0.9667], ["Zr", 0.4666, 0.1209, 0.7239], ["O", 0.3207, 0.331, 0.9758], ["O", 0.8577, 0.6142, 0.8021], ["O", 0.706, 0.7076, 0.4936], ["O", 0.8373, 0.9002, 0.9628], ["O", 0.2409, 0.4994, 0.5684], ["O", 0.1475, 0.2323, 0.8171], ["Zr", 0.705, 0.5561, 0.6349], ["O", 0.543, 0.0456, 0.575], ["Zr", 0.1578, 0.645, 0.5388], ["O", 0.1894, 0.9544, 0.7909], ["O", 0.121, 0.6188, 0.472], ["O", 0.4358, 0.3052, 0.6122], ["O", 0.7121, 0.4464, 0.8637], ["Zr", 0.6313, 0.1612, 0.5363], ["O", 0.512, 0.3238, 0.8735], ["O", 0.2644, 0.7481, 0.9007], ["Zr", 0.3522, 0.1117, 0.6109], ["O", 0.9536, 0.1018, 0.8015], ["O", 0.2554, 0.2582, 0.6546], ["Zr", 0.5711, 0.1616, 0.9113], ["O", 0.026, 0.8095, 0.6439], ["Si", 0.2662, 0.9616, 0.7475], ["O", 0.5507, 0.3211, 0.9503], ["O", 0.7473, 0.2064, 0.6999], ["O", 0.511, 0.5896, 0.8645], ["O", 0.0321, 0.2292, 0.7264], ["O", 0.5099, 0.5346, 0.5098], ["O", 0.893, 0.9329, 0.5802], ["O", 0.5625, 0.2417, 0.7633], ["O", 0.2329, 0.5244, 0.8717], ["O", 0.4091, 0.9316, 0.7483], ["O", 0.3781, 0.9169, 0.6109], ["O", 0.7881, 0.1953, 0.5695], ["O", 0.0563, 0.098, 0.5441], ["Zr", 0.8585, 0.3813, 0.5422], ["O", 0.5115, 0.7858, 0.5612], ["O", 0.8454, 0.6649, 0.6563], ["O", 0.1864, 0.9128, 0.7067], ["O", 0.5451, 0.7802, 0.6702], ["Zr", 0.9019, 0.8383, 0.8909], ["O", 0.7489, 0.2991, 0.4994], ["O", 0.46, 0.0806, 0.6622], ["O", 0.3864, 0.1273, 0.9338], ["O", 0.46, 0.6805, 0.7424], ["Zr", 0.7692, 0.028, 0.6991], ["O", 0.7377, 0.7246, 0.8792], ["O", 0.4748, 0.3025, 0.697], ["O", 0.6305, 0.1099, 0.4719], ["Zr", 0.9189, 0.3237, 0.6815], ["O", 0.0034, 0.7559, 0.9405], ["O", 0.0146, 0.7332, 0.8571], ["O", 0.8842, 0.8831, 0.4705], ["O", 0.9588, 0.4426, 0.4971], ["Zr", 0.3415, 0.667, 0.8486], ["O", 0.2339, 0.0094, 0.8808], ["O", 0.759, 0.8339, 0.721], ["O", 0.7437, 0.4759, 0.9445], ["O", 0.6279, 0.7688, 0.8002], ["Zr", 0.2116, 0.8482, 0.6381], ["Zr", 0.8273, 0.1197, 0.8524], ["Si", 0.3812, 0.3399, 0.6598], ["Si", 0.1893, 0.1463, 0.5336], ["O", 0.2748, 0.1065, 0.7315], ["O", 0.9581, 0.2767, 0.8624], ["O", 0.4436, 0.9316, 0.4875], ["Zr", 0.5788, 0.4698, 0.9099], ["O", 0.1875, 0.0412, 0.6349], ["O", 0.8531, 0.3864, 0.7375], ["Zr", 0.428, 0.4264, 0.5585], ["O", 0.5354, 0.5376, 0.595], ["O", 0.3393, 0.4767, 0.6622], ["O", 0.9635, 0.3023, 0.9596], ["O", 0.5983, 0.5223, 0.6869], ["O", 0.5688, 0.624, 0.9683], ["O", 0.3665, 0.8754, 0.9741], ["O", 0.7902, 0.2579, 0.8072], ["O", 0.2077, 0.786, 0.5753], ["Zr", 0.7013, 0.5964, 0.8218], ["Zr", 0.1494, 0.3758, 0.6101], ["O", 0.6267, 0.1306, 0.8474], ["O", 0.7704, 0.9437, 0.8565], ["Zr", 0.6608, 0.3684, 0.7216], ["Zr", 0.932, 0.1029, 0.5884], ["Zr", 0.9647, 0.2867, 0.7857], ["O", 0.9706, 0.159, 0.6493], ["O", 0.7612, 0.5186, 0.568], ["Zr", 0.1154, 0.0615, 0.8356], ["O", 0.5165, 0.2878, 0.5355], ["O", 0.7076, 0.7419, 0.5963], ["Zr", 0.3647, 0.8749, 0.5393], ["O", 0.9989, 0.3232, 0.58], ["O", 0.2922, 0.716, 0.6641], ["Zr", 0.6182, 0.8497, 0.8611], ["O", 0.2263, 0.6715, 0.8018], ["O", 0.1787, 0.1315, 0.9772], ["O", 0.7612, 0.2123, 0.9061], ["O", 0.4313, 0.833, 0.8527], ["Zr", 0.6251, 0.6477, 0.5431], ["O", 0.9778, 0.0015, 0.878], ["O", 0.3511, 0.3881, 0.4793], ["O", 0.7164, 0.9756, 0.6423], ["Zr", 0.6198, 0.304, 0.8211], ["Zr", 0.5742, 0.8233, 0.7398], ["Zr", 0.0458, 0.6313, 0.8011], ["O", 0.2028, 0.2668, 0.9062], ["Zr", 0.1018, 0.0865, 0.6926], ["Zr", 0.36, 0.9191, 0.907], ["O", 0.6124, 0.0098, 0.7329], ["Zr", 0.5728, 0.8889, 0.6162], ["O", 0.6392, 0.4612, 0.7792], ["O", 0.7721, 0.4009, 0.6526], ["O", 0.0214, 0.7022, 0.7432], ["Zr", 0.1286, 0.3711, 0.8622], ["O", 0.6311, 0.1134, 0.976], ["O", 0.5458, 0.9661, 0.9067], ["Si", 0.2748, 0.2171, 0.9471], ["O", 0.187, 0.1802, 0.4841], ["O", 0.2802, 0.7498, 0.5012], ["O", 0.2881, 0.0435, 0.5477], ["O", 0.9499, 0.9759, 0.705], ["Zr", 0.9271, 0.7838, 0.7015], ["O", 0.0487, 0.427, 0.6577], ["O", 0.0543, 0.4476, 0.8029], ["O", 0.2383, 0.2469, 0.5684], ["Zr", 0.8702, 0.3663, 0.9137], ["O", 0.007, 0.488, 0.8953], ["Zr", 0.4338, 0.6287, 0.6842]]}, "structure_after_r2scan": {"lattice_angstrom": [[11.115, 0.0, 0.0], [0.0, 11.115, 0.0], [0.0, 0.0, 31.043]], "sites_fractional": [["Ga", 0.9736, 0.9704, 0.4378], ["Ga", 0.2663, 0.2768, 0.448], ["Ga", 0.0127, 0.5064, 0.4482], ["Ga", 0.227, 0.7268, 0.445], ["Ga", 0.516, 0.0054, 0.4448], ["Ga", 0.7198, 0.2362, 0.4461], ["Ga", 0.4687, 0.4782, 0.4548], ["Ga", 0.7737, 0.7778, 0.4478], ["P", 0.1277, 0.3788, 0.4029], ["As", 0.3783, 0.1311, 0.404], ["P", 0.1288, 0.8735, 0.4022], ["As", 0.3795, 0.6244, 0.4046], ["P", 0.613, 0.3785, 0.4059], ["As", 0.8748, 0.1349, 0.4036], ["P", 0.6323, 0.8767, 0.4019], ["As", 0.8745, 0.6243, 0.4046], ["Ga", 0.0092, 0.2543, 0.358], ["Ga", 0.2501, 0.0053, 0.3587], ["Ga", 0.0025, 0.7456, 0.3579], ["Ga", 0.2477, 0.5026, 0.3582], ["Ga", 0.5039, 0.2506, 0.3578], ["Ga", 0.7473, 0.0034, 0.3575], ["Ga", 0.508, 0.7516, 0.3587], ["Ga", 0.7432, 0.5004, 0.36], ["P", 0.125, 0.125, 0.3133], ["As", 0.375, 0.375, 0.3133], ["P", 0.125, 0.625, 0.3133], ["As", 0.375, 0.875, 0.3133], ["P", 0.625, 0.125, 0.3133], ["As", 0.875, 0.375, 0.3133], ["P", 0.625, 0.625, 0.3133], ["As", 0.875, 0.875, 0.3133], ["Ga", 0.0044, 0.0, 0.2685], ["Ga", 0.2456, 0.25, 0.2685], ["Ga", 0.0044, 0.5, 0.2685], ["Ga", 0.2456, 0.75, 0.2685], ["Ga", 0.5044, 0.0, 0.2685], ["Ga", 0.7456, 0.25, 0.2685], ["Ga", 0.5044, 0.5, 0.2685], ["Ga", 0.7456, 0.75, 0.2685], ["P", 0.125, 0.375, 0.2238], ["As", 0.375, 0.125, 0.2238], ["P", 0.125, 0.875, 0.2238], ["As", 0.375, 0.625, 0.2238], ["P", 0.625, 0.375, 0.2238], ["As", 0.875, 0.125, 0.2238], ["P", 0.625, 0.875, 0.2238], ["As", 0.875, 0.625, 0.2238], ["Ga", 0.0044, 0.25, 0.179], ["Ga", 0.2456, 0.0, 0.179], ["Ga", 0.0044, 0.75, 0.179], ["Ga", 0.2456, 0.5, 0.179], ["Ga", 0.5044, 0.25, 0.179], ["Ga", 0.7456, 0.0, 0.179], ["Ga", 0.5044, 0.75, 0.179], ["Ga", 0.7456, 0.5, 0.179], ["P", 0.125, 0.125, 0.1343], ["As", 0.375, 0.375, 0.1343], ["P", 0.125, 0.625, 0.1343], ["As", 0.375, 0.875, 0.1343], ["P", 0.625, 0.125, 0.1343], ["As", 0.875, 0.375, 0.1343], ["P", 0.625, 0.625, 0.1343], ["As", 0.875, 0.875, 0.1343], ["Ga", 0.0049, 0.9998, 0.0897], ["Ga", 0.2503, 0.2455, 0.091], ["Ga", 0.9993, 0.5027, 0.0873], ["Ga", 0.2415, 0.7444, 0.087], ["Ga", 0.507, 0.9978, 0.0896], ["Ga", 0.7537, 0.2481, 0.0889], ["Ga", 0.5022, 0.5017, 0.0901], ["Ga", 0.7434, 0.7497, 0.0883], ["P", 0.119, 0.3595, 0.0493], ["As", 0.3891, 0.1312, 0.0453], ["P", 0.1175, 0.8761, 0.0418], ["As", 0.362, 0.6064, 0.0427], ["P", 0.6349, 0.385, 0.0478], ["As", 0.8761, 0.1148, 0.042], ["P", 0.6159, 0.8673, 0.0428], ["As", 0.8673, 0.6353, 0.0378], ["Ga", 0.0349, 0.2171, 0.0012], ["Ga", 0.2673, 0.9899, 0.0061], ["Ga", 0.9533, 0.8029, 0.995], ["Ga", 0.2401, 0.4557, 1.0], ["Ga", 0.5458, 0.2403, 0.0043], ["Ga", 0.7355, 0.994, 0.9979], ["Ga", 0.4804, 0.7437, 0.0002], ["Ga", 0.7004, 0.539, 0.9979], ["Zr", 0.8943, 0.7661, 0.5991], ["O", 0.9897, 0.6614, 0.5606], ["Zr", 0.119, 0.6317, 0.9156], ["O", 0.1571, 0.5676, 0.9705], ["Zr", 0.4612, 0.1229, 0.7241], ["O", 0.2935, 0.3327, 0.9649], ["O", 0.8518, 0.614, 0.807], ["O", 0.704, 0.7069, 0.4935], ["O", 0.8375, 0.8988, 0.9637], ["O", 0.2357, 0.4958, 0.5683], ["O", 0.1489, 0.2438, 0.8146], ["Zr", 0.7019, 0.5583, 0.635], ["O", 0.5321, 0.0495, 0.5752], ["Zr", 0.1531, 0.6425, 0.5386], ["O", 0.1917, 0.9725, 0.7957], ["O", 0.1192, 0.6181, 0.4716], ["O", 0.4281, 0.3046, 0.6116], ["O", 0.7105, 0.4443, 0.8649], ["Zr", 0.628, 0.1614, 0.5371], ["O", 0.5141, 0.3141, 0.8742], ["O", 0.2727, 0.7379, 0.904], ["Zr", 0.3473, 0.1098, 0.6107], ["O", 0.9628, 0.1046, 0.8047], ["O", 0.2512, 0.2566, 0.6551], ["Zr", 0.5703, 0.1577, 0.912], ["O", 0.024, 0.8081, 0.6448], ["Si", 0.2611, 0.9677, 0.7508], ["O", 0.5433, 0.3177, 0.9519], ["O", 0.7445, 0.2083, 0.6999], ["O", 0.5091, 0.5763, 0.8646], ["O", 0.0294, 0.2299, 0.7266], ["O", 0.5045, 0.5393, 0.5101], ["O", 0.8901, 0.9359, 0.5826], ["O", 0.5608, 0.2418, 0.7638], ["O", 0.2382, 0.5165, 0.8756], ["O", 0.4038, 0.9336, 0.7503], ["O", 0.3743, 0.9144, 0.6115], ["O", 0.782, 0.1965, 0.5711], ["O", 0.0474, 0.0962, 0.5423], ["Zr", 0.8549, 0.3825, 0.5427], ["O", 0.5104, 0.7887, 0.5606], ["O", 0.841, 0.668, 0.6569], ["O", 0.1781, 0.9162, 0.7108], ["O", 0.5399, 0.779, 0.6695], ["Zr", 0.9028, 0.8449, 0.8924], ["O", 0.7522, 0.2957, 0.4994], ["O", 0.4527, 0.0803, 0.6626], ["O", 0.3824, 0.1218, 0.9331], ["O", 0.4579, 0.6785, 0.742], ["Zr", 0.762, 0.0297, 0.6984], ["O", 0.7276, 0.7362, 0.8797], ["O", 0.4711, 0.3024, 0.6967], ["O", 0.6261, 0.1106, 0.4726], ["Zr", 0.9156, 0.3246, 0.6816], ["O", 0.0059, 0.7592, 0.9414], ["O", 0.0128, 0.7365, 0.8595], ["O", 0.8826, 0.8816, 0.4713], ["O", 0.9583, 0.4469, 0.499], ["Zr", 0.3442, 0.6609, 0.8503], ["O", 0.2325, 0.9897, 0.8833], ["O", 0.7528, 0.8358, 0.7206], ["O", 0.7421, 0.4708, 0.9458], ["O", 0.6236, 0.7687, 0.7992], ["Zr", 0.2082, 0.8462, 0.6388], ["Zr", 0.8313, 0.1196, 0.8527], ["Si", 0.3767, 0.3387, 0.6597], ["Si", 0.1821, 0.1419, 0.5333], ["O", 0.2718, 0.1098, 0.7321], ["O", 0.9585, 0.278, 0.8626], ["O", 0.4385, 0.9312, 0.4876], ["Zr", 0.5767, 0.463, 0.9114], ["O", 0.1836, 0.0378, 0.6361], ["O", 0.8503, 0.3877, 0.7376], ["Zr", 0.4261, 0.4292, 0.5585], ["O", 0.5298, 0.5408, 0.5958], ["O", 0.3347, 0.4758, 0.6618], ["O", 0.9645, 0.301, 0.9589], ["O", 0.5966, 0.522, 0.6873], ["O", 0.5687, 0.6189, 0.97], ["O", 0.3682, 0.873, 0.9759], ["O", 0.791, 0.2538, 0.8068], ["O", 0.2094, 0.7771, 0.5774], ["Zr", 0.6923, 0.5969, 0.8236], ["Zr", 0.1463, 0.3728, 0.6102], ["O", 0.6281, 0.121, 0.8474], ["O", 0.7851, 0.9421, 0.8509], ["Zr", 0.6583, 0.3701, 0.7223], ["Zr", 0.9285, 0.1068, 0.5887], ["Zr", 0.9669, 0.2873, 0.786], ["O", 0.9692, 0.1611, 0.6494], ["O", 0.756, 0.5198, 0.5684], ["Zr", 0.1216, 0.0787, 0.843], ["O", 0.5219, 0.295, 0.5364], ["O", 0.705, 0.7438, 0.5966], ["Zr", 0.3604, 0.8738, 0.5392], ["O", 0.9932, 0.3213, 0.5808], ["O", 0.2854, 0.7179, 0.6685], ["Zr", 0.6222, 0.8653, 0.8577], ["O", 0.2199, 0.6674, 0.8064], ["O", 0.1736, 0.1244, 0.9759], ["O", 0.7587, 0.2134, 0.9059], ["O", 0.4368, 0.8244, 0.8551], ["Zr", 0.6233, 0.6497, 0.543], ["O", 0.9779, 0.0113, 0.883], ["O", 0.3504, 0.3867, 0.4803], ["O", 0.7075, 0.9788, 0.6419], ["Zr", 0.6214, 0.299, 0.8215], ["Zr", 0.5681, 0.8242, 0.7394], ["Zr", 0.0384, 0.6351, 0.803], ["O", 0.1893, 0.2292, 0.8976], ["Zr", 0.0981, 0.0865, 0.6934], ["Zr", 0.3644, 0.9099, 0.909], ["O", 0.6071, 0.0111, 0.733], ["Zr", 0.5671, 0.8881, 0.6161], ["O", 0.6375, 0.4595, 0.7807], ["O", 0.7722, 0.4044, 0.6523], ["O", 0.0124, 0.7049, 0.7454], ["Zr", 0.1287, 0.3742, 0.8619], ["O", 0.6311, 0.1119, 0.9767], ["O", 0.5494, 0.9656, 0.9076], ["Si", 0.263, 0.2054, 0.942], ["O", 0.1863, 0.1774, 0.4839], ["O", 0.2707, 0.7537, 0.5016], ["O", 0.2783, 0.0381, 0.5483], ["O", 0.9425, 0.9778, 0.7045], ["Zr", 0.9221, 0.7861, 0.7023], ["O", 0.0473, 0.4261, 0.6579], ["O", 0.0499, 0.4513, 0.8051], ["O", 0.229, 0.24, 0.5693], ["Zr", 0.8699, 0.3667, 0.9135], ["O", 0.0089, 0.4882, 0.8964], ["Zr", 0.4291, 0.6274, 0.6838]]}, "definitions": "The barrier for holes is the channel's valence edge less the insulator's, and that for electrons is the insulator's conduction edge less the channel's. By our own rule, the glass's valence edge passes over one filled level for every 20 anions, which in oxides usually puts it 0.2 to 0.7 eV under the highest, and with nitrogen can put it further. Its conduction edge passes over up to as many empty levels that are spread over fewer than ten atoms.", "run_times": ["r²SCAN and HSE06 on the channel's crystal in our DFT code (8 atoms): 49 s on 16 vCPUs (AMD EPYC).", "melt, quench and vibrations of the glass with PET-MAD, 6 runs (99 atoms): 1,009 to 1,249 s each on 4 vCPUs (Intel Xeon).", "r²SCAN relaxation of the glass in our DFT code, 6 runs (99 atoms): 98 to 351 s each on 16 vCPUs (AMD EPYC, Intel Xeon).", "levels of the glass in our DFT code, once with HSE06 and twice with dielectric-dependent PBE0, 6 runs (99 atoms): 183 to 368 s each on 16 vCPUs (AMD EPYC).", "melt and quench of the insulator on the channel with PET-MAD, 10 runs (220 atoms): 783 to 2,062 s each on 16 vCPUs (AMD EPYC, Intel Xeon).", "r²SCAN relaxation of the stack in our DFT code, 10 runs (220 atoms): 161 to 301 s each on 16 vCPUs (AMD EPYC)."]}